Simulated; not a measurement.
{"formula": "ScCoRh2Ga4", "space_group": "R-3m", "property": "electric field gradients and quadrupole couplings", "method": {"name": "r²SCAN", "program": "dft", "known_error": "In our tests on 74 crystals, none a known magnet or with a U, 83 quadrupole couplings lay typically 10% from the measured ones, but small ones can be far off, and in four salts with nearly degenerate d orbitals Fe's Mössbauer splittings were mostly 1.6 to 3 times too large."}, "notes": ["The gradients are for atoms at rest. Vzz is the tensor's principal value of largest size. A coupling is the size of eQVzz/h, for the isotope's tabulated quadrupole moment Q (Stone, IAEA, INDC(NDS)-0833, 2021). A site's number counts its element's sites in the structure's order.", "The gradients are those of the magnetic state, whose order, uneven filling of the orbitals or slight distortion can give a site a gradient or an asymmetry that the structure's symmetry forbids. Where it makes a site's atoms differ, the largest is given. An NQR line leaves out the hyperfine field of that order, which would split it.", "The remaining notes are on the crystal's structure and ground state.", "r²SCAN puts the magnetic metals Cr, Fe and Co too low in energy beside many of their compounds, so one that has been made can seem unstable, most of all where that element is among its competing phases.", "A non-collinear magnetic order, of which none was calculated, may be lower.", "r²SCAN can give a metal moments that are too large, or that the real one lacks, and can choose the wrong order."], "caution": "Some of these results are doubtful; see the notes after them.", "values": {"sites": {"Sc": {"Vzz_1e21_V_per_m2": 0.33, "asymmetry": 0.28, "isotope": "45Sc", "quadrupole_coupling_size_MHz": 1.76, "highest_NQR_line_MHz": 0.375}, "Co": {"Vzz_1e21_V_per_m2": 0.35, "asymmetry": 0.47, "isotope": "59Co", "quadrupole_coupling_size_MHz": 3.59, "highest_NQR_line_MHz": 0.752}, "Rh": {"Vzz_1e21_V_per_m2": -0.98, "asymmetry": 0.3}, "Ga1": {"Vzz_1e21_V_per_m2": 2.64, "asymmetry": 0.12, "Vzz_axis": "along c (towards a neighbouring Rh)", "isotope": "69Ga", "quadrupole_coupling_size_MHz": 10.9, "highest_NQR_line_MHz": 5.48}, "Ga2": {"Vzz_1e21_V_per_m2": 3.37, "asymmetry": 0.14, "Vzz_axis": "along c (towards a neighbouring Co)", "isotope": "69Ga", "quadrupole_coupling_size_MHz": 13.9, "highest_NQR_line_MHz": 6.99}}}, "structure": {"cell": {"a": 4.135, "c": 24.142}, "sites": [["Sc", "3a", 0, 0, 0], ["Co", "3b", 0, 0, 0.5], ["Rh", "6c", 0, 0, 0.2396], ["Ga", "6c", 0, 0, 0.1326], ["Ga", "6c", 0, 0, 0.3956]], "relaxed_in": "r²SCAN", "starting_structure": "a calculated one from the Alexandria database"}, "ground_state": {"method": "r²SCAN", "program": "dft", "energy_above_hull_meV_per_atom": 100, "magnetic_order": "antiferromagnetic"}, "notes_on_the_results": {"notes": ["By Löwdin's projections, Ga1's p orbital along the axis of Vzz holds 0.73 electrons, and the two across it 0.78 each on average; Ga2's p orbital along the axis of Vzz holds 0.77 electrons, and the two across it 0.78 each on average. These counts move charge from anions to cations, so they compare only between sites with like neighbours, and to about 0.03 electron. In our tests an imbalance of under 0.2 electron followed the gradient poorly.", "At Sc, Co and Rh, a coarser mesh of k-points may change the gradient by up to a quarter, or by 0.04 × 10²¹ V/m² where it is small.", "The remaining notes are on the crystal's structure and ground state.", "In its magnetic order, a distortion strains the crystal by up to 0.2%, which is averaged out in the structure that is given."]}, "run_times": {"this_property": ["r²SCAN single point with electric field gradients, 2 runs (16 atoms, spin-polarised): 69 s (360 k-points) and 2.4 min (792 k-points) on 16 vCPUs (AMD EPYC).", "r²SCAN single point (16 atoms, 360 k-points, spin-polarised): 75 s on 16 vCPUs (AMD EPYC).", "Together these used 77 vCPU-minutes."]}}